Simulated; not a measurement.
{"formula": "Nb4Co5As5", "space_group": "I-4", "property": "magnetic ground state among collinear orders", "method": {"name": "r²SCAN", "program": "dft", "known_error": "On insulators without a U in our tests, it told rightly whether a magnet has a net moment or is an antiferromagnet in 124 of 135, missed measured ordered moments by 0.4 μB on average, and gave an order to 9 of 22 that really have none. Its competing phases and elements may have used one too. Put on one zero, their energies agreed within 0.13 meV per atom in nine of ten, but about one magnetic run in fifty ended in another state."}, "notes": ["The gap in r²SCAN is typically 20 to 30% too narrow, by our tests."], "structure": {"cell": {"a": 8.86, "c": 5.655}, "sites": [["Nb", "8g", 0.098, 0.2004, 0.2522], ["Co", "2a", 0, 0, 0], ["Co", "8g", 0.106, 0.7093, 0.4871], ["As", "2c", 0, 0.5, 0.25], ["As", "8g", 0.0944, 0.2127, 0.7516]], "relaxed_in": "r²SCAN", "starting_structure": "a calculated one from the Open Quantum Materials Database"}, "values": {"magnetic_order": "none", "kind_of_order_is_decided_in_this_method": true, "net_moment_μB_per_formula_unit": 0.0}, "ground_state": {"method": "r²SCAN", "program": "dft", "energy_above_hull_meV_per_atom": 0}, "notes_on_the_results": {"notes": ["No moments survive from a start with parallel spins."]}}